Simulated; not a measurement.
{"film": "amorphous Ga–Zn oxide (Ga:Zn = 2:1)", "defect": "one added F", "series": "Added F atoms in amorphous Ga–Zn oxide (Ga:Zn = 2:1), from site to site", "method": "Plane-wave PAW DFT in our DFT code, at the one k-point (¼, ¼, ¼) and at the film's own fixed lattice. r²SCAN found the structures, with the middle of a smooth cutoff at 330 eV in the searches and then at 540 eV. HSE06, DD-PBE0 and HISS are single points at those structures, at 510 eV. DD-PBE0 has 1/ε∞ = 0.313 of exact exchange, by the film's calculated ε∞, and HISS is a double range-separated hybrid. An even number of electrons was relaxed without spin, and then tested for a lower magnetic state in r²SCAN, but not in the hybrids. \"HSE06, relaxed\" is no single point, but has each structure converged again in HSE06. At each charge DFT relaxed starting structures about the site. Where a first round of those gave a form of the wanted sort, with an even number of electrons, a learned potential proposed more. The lowest form of that sort was taken, which needn't be the lowest in the cell. Where hops were searched, it then settled, step by step, into any lower minimum that it reaches with its charge kept, either over less than 0.2 eV or, if that minimum is no hop away, by a way no higher than its lowest hop. The film wasn't annealed about it. Only the ion F⁻ was searched, between the film's atoms or in the place of an O that it pushes out. The first starts lay within about 3.5 Å of the chosen O, and were followed wherever they relaxed to. A formation energy has the Fermi level at the same method's conduction edge, counts F from ½F₂ at rest, and has Kumagai and Oba's correction for a charge's images. The edges are from a 2×2×2 mesh through Γ. Electrons that spread over more than a quarter of the atoms are the band's, and give no value. Atoms' charges and spins, lengths and harmonic wavenumbers are r²SCAN's, the last with all but the defect's own atoms held. A free energy adds the ideal gases, those atoms' modes and an O₂'s spin states, less the chosen O's three modes for each O of the film that those atoms include or replace, and no other change in the film's vibrations or edges. To see whether the glass itself had relaxed, each of r²SCAN's forms was undone and relaxed, which can miss a gain. A form one hop away wasn't, and may include one. It's the end of a hop that was recorded, and others may end lower. In, Ga and Zn count as bonded to O, F or N within 2.65, 2.35 and 2.5 Å, and to Cl within 0.35 more. Two anions are bonded within 2.1 Å, or 2.3 with Cl. A metal's count of O leaves out an added O₂. Its bond to O is broken or made if it passes that length by 0.15 Å on both sides. Coordinates are in Å from the middle of the defect's anions, or from the O that has most of a lone hole, as are a form's distances to the chosen site and to other forms. The film's change leaves out any atom that is added or taken out, with its bonds.", "film's_making": "The film is modelled by 8 cubic, periodic and stoichiometric cells of 168 atoms, with no surface and no hydrogen of their own. A learned potential cooled each from a melt, at 10 K/ps from 1,900 to 700 K, at no pressure. r²SCAN relaxed the cells to zero pressure, though a cube keeps a shear stress of about 1 GPa, and aged them: it put a vacancy (neutral, and +2) or a proton at each O, or a hydride beside each metal atom, relaxed, undid that and relaxed again, and kept any form that was over 0.04 eV lower with no O–O or metal–metal bond. A wider search can still find lower ones. A sputtered or ALD film isn't made so, and its structure may differ.", "known_errors": "At 30 sites of ten such defects in three compositions, r²SCAN's search was repeated with up to twice the starts and other random shakes. Of their 55 forms, 51 kept their energy within 0.05 eV. The other four differed by 0.3 to 0.5 eV (20 to 35% of r²SCAN's mean gap), two each way, so a search can miss a lower form. In cells four times as large, relaxed again in r²SCAN at the lower cutoff and with no new search, 55 formation energies moved by 0.13 eV, and 39 levels by 0.12 (root mean squares; both about 9% of that gap). Those of charged added O, of two holes and of two trapped electrons moved by up to 0.5. At the same structures, 16 r²SCAN levels differed in VASP by 0.04 eV, and 47 formation energies by 0.08 (root mean squares; 3 and 6% of that gap).", "lab_check": "No energy or level of this defect in an amorphous film was compared with a measurement, so those and their trends with composition are unchecked. In crystals, the enthalpies of making ZnF₂ and GaF₃ from their metals' oxides and F₂, with O₂ given off, were compared with measured ones, at 298 K and with r²SCAN's harmonic modes. HSE06's were 2.5% off (0.05 eV for each F; a root mean square), within our bar of 0.2 eV, r²SCAN's and DD-PBE0's 3%, and HISS's 6%. HSE06's gap of amorphous InGaZnO₄ is 21% under measured ones, and DD-PBE0's and HISS's are 8 to 9% over.", "cell": {"atoms": "Ga48 Zn24 O96", "side_Å": 12.9, "film's_density_g/cm³": 5.08}, "site": "cell 7, site 136, an O that was chosen at random, apart from its cell's others", "cell's_gap_eV": {"r²SCAN": 1.65, "HSE06": 2.89, "DD-PBE0": 4.23, "HISS": 3.79, "HSE06, relaxed": 2.83}, "calculated_static_permittivity_in_the_correction": 10.4, "charges": [{"charge": "−1", "starting_structures": "45", "it_is": "a fluoride ion", "its_anions": [{"atom": "F", "its_metals_(and_how_many_O_each_has)": "Ga at 1.87 Å (4 O)", "Bader_charge_e": -0.8}], "from_the_chosen_site_Å": 5.7, "film's_change": {"furthest_move": "Zn by 0.46 Å", "bonds_broken": "1 Zn–O", "bonds_made": "1 Zn–O"}, "atoms_within_3.5_Å_xyz": "F 0.00 0.00 0.00; Ga 0.27 1.85 -0.14; Ga -0.06 -0.04 -2.57; O -1.45 2.09 0.70; O 1.97 1.72 0.57; O -1.70 -0.47 -2.03; O -0.37 0.14 2.69; O -0.06 1.79 -2.06; Ga -1.93 0.68 1.82; Ga 0.49 -1.48 2.26; O 2.09 -1.21 1.53; O 1.51 -0.90 -2.30; O -2.86 -0.54 0.82; O -0.74 -2.63 1.54; Ga 2.62 0.51 1.80; Ga -2.36 -2.27 0.67", "its_own_atoms'_wavenumbers_cm⁻¹": [438, 250, 201], "formation_energy_eV": {"r²SCAN": -3.54, "HSE06": -3.6, "DD-PBE0": -4.25, "HISS": -4.27, "HSE06, relaxed": -3.58}, "of_which_the_images'_correction_in_r²SCAN_eV": 0.13, "to_add_for_a_free_energy_eV": {"against": "1 bar of F₂", "100 °C": 0.33, "250 °C": 0.45}}], "note_on_the_runs": "A run of rough relaxations has up to four, with the time of all and the steps of the longest.", "run_times": ["rough r²SCAN relaxations of a search, in our DFT code, 13 runs (168 to 169 atoms): 103 to 1,525 s each on 4 vCPUs (AMD EPYC, Intel Xeon).", "relaxations with a learned potential, and not DFT (169 atoms): 8 s on one shared H100.", "r²SCAN relaxation and single point, in our DFT code (169 atoms): 243 s on 8 vCPUs (AMD EPYC).", "single points in HSE06, DD-PBE0, HISS, with the search for lower states, in our DFT code (169 atoms): 37 s on one H100.", "HSE06 relaxation and single point, in our DFT code (169 atoms): 21 s on one H100.", "r²SCAN force constants by finite differences, in our DFT code, 2 runs (168 to 169 atoms): 378 to 555 s each on 8 vCPUs (Intel Xeon).", "the molecule F₂ in each method, with its modes, in our DFT code (2 atoms): 292 s on 8 vCPUs (AMD EPYC).", "rough r²SCAN relaxations of a search, in our DFT code (168 atoms): 8 s on one H200.", "r²SCAN relaxation and single point, in our DFT code (168 atoms): 11 s on one H200.", "single points in HSE06, DD-PBE0, HISS, with the search for lower states, in our DFT code (168 atoms): 35 s on one H200.", "HSE06 relaxation and single point, in our DFT code (168 atoms): 19 s on one H200.", "single points in r²SCAN, HSE06, DD-PBE0, HISS, with the search for lower states, in our DFT code (168 atoms): 110 s on one H200.", "single points in HSE06, with the search for lower states, in our DFT code (168 atoms): 32 s on one H200."]}